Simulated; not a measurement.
{"material": "amorphous SiO₂/largely crystalline HfO₂ with an oxide layer of 75% B and 25% Lu", "family": "dipole layers between amorphous silica and largely crystalline hafnia", "design": {"dopant": "Lu", "codopant": "B", "share": 75}, "added_cations_1e14_per_cm2": {"B": 5.44, "Lu": 1.81}, "method": "Learned potentials made this structure. NEP89 quenched the two films, and PET-MAD relaxed them, and then, with every mass set to 25 u, melted the middle of the stack at 5000 K, held it at 3200 K for 4.5 ps, cooled it to 1400 K in 9 ps and then to 100 K, and relaxed it. r²SCAN at 500 eV (PAW, Γ point, dipole correction) then relaxed it for up to 12 steps, towards 0.12 eV/Å. Atoms tagged 0 stayed where the potentials put them, and those tagged 2 moved as one body. The undoped stacks' and crystalline oxides' values were calculated beforehand in the DFT code, with the same PAW files. A threshold shift is the vacuum step of a blank, which is the same stack with a layer of HfO₂, less this stack's.", "check_against_measurements": "This method missed its check: for six elements, differences between mean shifts were 0.32 V off, where 0.25 was allowed and predicting no change gives 0.44. That supports a large change's direction, and not its size. The other quantities are unchecked. No measured shift was compared for B. No measured shift was compared for Lu.", "limits": "There is no silicon channel, gate metal or fixed charge, and the layer was put at the interface by hand. The potentials have no explicit long-range electrostatics. PET-MAD's energies favour large dipoles more than r²SCAN's do, so it probably exaggerates differences between layers. The slab's free faces can set its gap. The melt's height is fixed by an assumed volume for each oxide, which the added thickness mostly repeats.", "note": "This is one small glass. Its step scatters from glass to glass by 0.6 to 1.2 V, depending on the layer, so only the mean of many is a prediction. A state's shares are as the DFT code divides it among the atoms, and another division would give other shares.", "zero_of_the_shifts": "The blank only adds HfO₂ to HfO₂, which should shift nothing, yet its vacuum step lies 0.26 ± 0.05 V from that of the stack with no layer, for an unknown cause. So the zero of these shifts is unsure by about that much, and those from the blank were mostly more negative than the measured ones. This layer's mean shift is negative from the blank and positive from the stack with no layer, so the calculation doesn't show which way it moves a threshold.", "threshold_shift_of_all_cells_V": {"mean": -0.133, "standard_error": 0.079, "cells": 128, "mean_from_the_stack_with_no_layer": 0.132}, "r2SCAN": {"vacuum_step_hafnia_less_silica_eV": -0.467, "slab_gap_eV": 4.066, "highest_filled_state_shares": {"Si": 0.0, "O": 0.94, "Hf": 0.04, "B": 0.02, "Lu": 0.0}, "lowest_empty_state_shares": {"Si": 0.0, "O": 0.4, "Hf": 0.59, "B": 0.01, "Lu": 0.0}, "threshold_shift_V": -0.929, "largest_force_left_eV_per_angstrom": 0.108, "dopants": {"B": {"effective_coordination_number": 3.12, "oxygen_bond_angstrom": 1.388, "share_of_its_oxygens_on_Si": 0.06, "share_of_its_oxygens_on_Hf": 0.78}, "Lu": {"effective_coordination_number": 5.23, "oxygen_bond_angstrom": 2.196, "share_of_its_oxygens_on_Si": 0.5, "share_of_its_oxygens_on_Hf": 0.5}}, "Si_O_Si_bridges": 42, "oxygens_on_one_Si": 11, "O_O_bonds": 0}, "structure_from_the_learned_potentials": {"cell_angstrom": [10.5, 10.5, 29.0], "elements": "Si O O Si O O O O O O O O O O Si O O O O Si O Si O Si O O O Si O O Si O Si Si O O O O O Si O O Si Si Si Si Si O O O O O O Si Si O O O Si Si Si Si O O O O O O Si Si O O O O Hf O O Hf Hf O O Hf O O O O O Hf Hf O O Hf Hf O O Hf O O O O O Hf O O O Hf Hf Hf O O Hf O O O Hf O O O O O O O O Hf O Hf Hf Hf Hf O O O O O O O O Hf Hf Hf Hf O O O O O B O B O B O O O O O O Lu B Lu O B O B", "tags": "10011111001101001000000010101101100110010001010000011001001111001111100122122122222111111222112121112121222112121222112211221121211122121222111111111111111111111111", "positions_angstrom": [[5.558, 5.14, 10.074], [6.033, 1.217, 6.487], [3.886, 8.082, 8.803], [9.498, 1.039, 11.683], [1.639, 5.483, 17.378], [9.776, 8.034, 11.558], [0.496, 4.171, 12.582], [6.826, 4.184, 10.471], [4.447, 2.524, 8.213], [1.002, 2.716, 5.45], [2.51, 1.083, 14.714], [8.797, 5.309, 12.206], [8.086, 0.843, 8.172], [1.444, 8.054, 9.908], [3.244, 1.565, 8.743], [6.092, 9.52, 8.019], [3.229, 2.963, 12.641], [9.304, 9.105, 8.221], [6.905, 5.936, 6.215], [1.547, 9.244, 6.054], [5.449, 5.414, 8.466], [9.769, 4.477, 8.682], [0.288, 3.91, 7.582], [2.596, 6.413, 6.177], [8.852, 10.258, 12.493], [10.462, 9.365, 5.774], [9.908, 0.575, 10.128], [6.982, 0.121, 7.189], [4.413, 5.695, 17.857], [8.232, 2.065, 11.437], [2.14, 1.703, 6.065], [3.275, 6.396, 14.48], [5.574, 7.995, 11.551], [4.805, 9.402, 8.99], [7.857, 9.764, 6.121], [9.68, 3.768, 10.067], [4.339, 7.897, 12.595], [8.753, 5.523, 7.992], [1.642, 5.239, 5.579], [6.916, 3.0, 11.636], [5.622, 3.816, 6.314], [9.032, 7.354, 6.158], [8.516, 5.862, 6.428], [9.754, 1.409, 15.751], [4.952, 2.414, 6.663], [0.678, 7.341, 11.132], [9.152, 8.893, 6.586], [4.192, 6.049, 6.157], [2.104, 0.169, 5.513], [2.278, 7.878, 5.472], [9.487, 4.816, 5.567], [3.005, 2.016, 10.255], [1.752, 7.11, 12.313], [5.515, 5.344, 6.83], [2.284, 7.912, 8.554], [5.256, 9.25, 10.541], [2.138, 6.531, 7.732], [2.01, 1.713, 7.701], [8.839, 10.299, 9.209], [2.955, 7.517, 13.368], [3.994, 2.886, 11.255], [10.043, 4.748, 11.43], [3.814, 0.082, 8.581], [1.738, 9.137, 7.657], [0.279, 5.872, 10.451], [7.916, 9.458, 10.228], [5.69, 6.595, 10.747], [5.482, 2.207, 11.407], [8.396, 8.929, 11.691], [0.465, 4.179, 5.992], [3.65, 2.209, 5.715], [7.043, 8.229, 12.266], [7.12, 10.15, 23.484], [1.872, 3.139, 23.501], [7.879, 8.682, 19.554], [1.873, 10.144, 23.489], [4.316, 6.636, 23.55], [4.945, 9.996, 17.958], [5.745, 3.139, 22.01], [9.56, 3.143, 23.547], [7.12, 3.146, 23.477], [0.5, 10.144, 22.017], [9.562, 6.646, 23.541], [8.523, 6.657, 20.121], [4.748, 3.854, 16.103], [8.652, 0.097, 19.543], [6.173, 3.339, 19.86], [3.192, 5.153, 15.982], [1.83, 4.792, 19.367], [1.872, 6.646, 23.5], [4.316, 3.134, 23.545], [0.502, 3.146, 22.026], [7.891, 4.682, 19.548], [2.056, 3.894, 15.111], [9.885, 4.894, 21.732], [1.76, 9.785, 15.679], [1.909, 8.392, 21.538], [3.509, 9.322, 19.074], [6.127, 10.026, 19.858], [0.753, 10.162, 19.825], [7.157, 8.394, 21.532], [0.117, 6.724, 16.982], [9.883, 8.395, 21.726], [5.474, 6.467, 19.887], [1.912, 4.896, 21.544], [8.415, 8.394, 23.114], [3.164, 1.387, 23.123], [6.957, 1.394, 19.352], [3.467, 0.13, 16.539], [7.158, 4.902, 21.528], [5.068, 3.556, 18.105], [4.315, 10.136, 23.548], [10.155, 1.56, 17.34], [9.562, 10.144, 23.54], [8.412, 1.394, 23.111], [7.155, 1.395, 21.526], [6.836, 8.02, 18.087], [0.549, 6.654, 19.881], [9.884, 1.397, 21.727], [4.629, 1.387, 21.726], [1.42, 8.378, 17.189], [9.623, 7.925, 18.482], [4.634, 4.89, 21.735], [3.164, 8.386, 23.123], [6.606, 6.629, 16.172], [1.53, 2.665, 13.619], [8.412, 4.894, 23.115], [1.845, 8.479, 19.366], [5.746, 10.14, 22.015], [0.657, 3.183, 19.877], [6.886, 4.918, 17.85], [8.607, 2.77, 19.477], [1.908, 1.399, 21.538], [4.632, 8.388, 21.732], [7.045, 0.108, 17.498], [7.122, 6.645, 23.494], [10.032, 6.296, 15.257], [0.503, 6.645, 22.023], [5.751, 6.64, 22.02], [3.167, 4.887, 23.128], [10.225, 1.428, 19.287], [6.926, 2.412, 17.224], [9.592, 5.5, 18.388], [6.988, 3.504, 13.162], [0.31, 1.526, 12.419], [4.996, 1.489, 18.476], [3.735, 0.92, 15.376], [4.222, 4.376, 10.598], [9.667, 6.69, 19.28], [8.091, 1.223, 15.6], [7.344, 1.19, 16.771], [3.272, 3.627, 18.91], [4.949, 1.256, 15.015], [10.11, 2.694, 14.842], [10.492, 0.037, 15.318], [3.056, 6.61, 19.546], [5.138, 8.489, 16.582], [6.289, 2.853, 14.994], [7.06, 5.398, 16.539], [9.209, 4.672, 14.191], [2.338, 8.777, 14.17], [4.371, 6.311, 19.112], [7.6, 4.586, 15.604], [6.16, 7.691, 16.932]]}, "structure_after_r2SCAN": {"cell_angstrom": [10.5, 10.5, 29.0], "elements": "Si O O Si O O O O O O O O O O Si O O O O Si O Si O Si O O O Si O O Si O Si Si O O O O O Si O O Si Si Si Si Si O O O O O O Si Si O O O Si Si Si Si O O O O O O Si Si O O O O Hf O O Hf Hf O O Hf O O O O O Hf Hf O O Hf Hf O O Hf O O O O O Hf O O O Hf Hf Hf O O Hf O O O Hf O O O O O O O O Hf O Hf Hf Hf Hf O O O O O O O O Hf Hf Hf Hf O O O O O B O B O B O O O O O O Lu B Lu O B O B", "tags": "10011111001101001000000010101101100110010001010000011001001111001111100122122122222111111222112121112121222112121222112211221121211122121222111111111111111111111111", "positions_angstrom": [[5.414, 5.102, 10.061], [6.033, 1.217, 6.487], [3.886, 8.082, 8.803], [9.268, 0.954, 11.695], [0.959, 5.662, 17.182], [9.579, 7.896, 11.392], [0.2, 4.199, 12.445], [6.621, 4.077, 10.449], [4.447, 2.524, 8.213], [1.002, 2.716, 5.45], [2.071, 1.088, 14.474], [8.501, 5.318, 11.968], [8.086, 0.843, 8.172], [1.325, 7.964, 9.83], [3.244, 1.565, 8.743], [6.092, 9.52, 8.019], [2.937, 3.092, 12.613], [9.304, 9.105, 8.221], [6.905, 5.936, 6.215], [1.547, 9.244, 6.054], [5.449, 5.414, 8.466], [9.769, 4.477, 8.682], [0.288, 3.91, 7.582], [2.596, 6.413, 6.177], [8.712, 10.112, 12.464], [10.462, 9.365, 5.774], [9.793, 0.519, 10.18], [6.982, 0.121, 7.189], [3.75, 5.894, 17.664], [7.949, 1.911, 11.432], [2.14, 1.703, 6.065], [2.884, 6.422, 14.361], [5.374, 7.955, 11.552], [4.805, 9.402, 8.99], [7.857, 9.764, 6.121], [9.454, 3.611, 9.966], [4.053, 7.895, 12.505], [8.753, 5.523, 7.992], [1.642, 5.239, 5.579], [6.702, 2.93, 11.63], [5.622, 3.816, 6.314], [9.032, 7.354, 6.158], [8.516, 5.862, 6.428], [9.222, 1.518, 15.582], [4.952, 2.414, 6.663], [0.466, 7.201, 10.947], [9.152, 8.893, 6.586], [4.192, 6.049, 6.157], [2.104, 0.169, 5.513], [2.278, 7.878, 5.472], [9.487, 4.816, 5.567], [2.894, 1.993, 10.238], [1.512, 6.924, 12.136], [5.515, 5.344, 6.83], [2.284, 7.912, 8.554], [5.179, 9.248, 10.556], [2.138, 6.531, 7.732], [2.01, 1.713, 7.701], [8.774, 10.262, 9.21], [2.622, 7.513, 13.214], [3.767, 2.923, 11.272], [9.739, 4.657, 11.272], [3.814, 0.082, 8.581], [1.738, 9.137, 7.657], [0.014, 5.729, 10.182], [7.791, 9.408, 10.168], [5.503, 6.543, 10.772], [5.225, 2.211, 11.531], [8.222, 8.82, 11.625], [0.465, 4.179, 5.992], [3.65, 2.209, 5.715], [6.862, 8.163, 12.238], [6.415, 10.313, 23.271], [1.167, 3.302, 23.288], [7.172, 8.843, 19.34], [1.167, 10.307, 23.276], [3.611, 6.799, 23.337], [4.388, 10.046, 17.731], [5.04, 3.302, 21.797], [8.855, 3.306, 23.334], [6.415, 3.31, 23.264], [-0.206, 10.308, 21.804], [8.856, 6.81, 23.328], [7.808, 6.828, 19.895], [4.192, 4.01, 15.934], [8.003, 0.229, 19.407], [5.495, 3.48, 19.649], [2.609, 5.29, 15.909], [1.123, 4.958, 19.145], [1.167, 6.81, 23.287], [3.611, 3.297, 23.332], [-0.203, 3.309, 21.813], [7.231, 4.824, 19.356], [1.55, 3.922, 15.094], [9.18, 5.057, 21.519], [1.236, 9.81, 15.413], [1.203, 8.555, 21.325], [2.912, 9.381, 18.812], [5.462, 10.197, 19.666], [0.11, 10.298, 19.602], [6.452, 8.557, 21.32], [-0.567, 6.878, 16.764], [9.178, 8.558, 21.513], [4.791, 6.621, 19.703], [1.206, 5.06, 21.332], [7.71, 8.558, 22.902], [2.459, 1.55, 22.91], [6.325, 1.537, 19.158], [2.845, 0.178, 16.38], [6.453, 5.065, 21.315], [4.394, 3.615, 17.917], [3.61, 10.3, 23.335], [9.528, 1.686, 17.18], [8.856, 10.308, 23.327], [7.706, 1.557, 22.898], [6.45, 1.558, 21.313], [5.9, 8.288, 17.942], [-0.179, 6.866, 19.634], [9.179, 1.561, 21.514], [3.923, 1.551, 21.513], [0.772, 8.496, 16.965], [8.812, 8.055, 18.178], [3.929, 5.054, 21.522], [2.459, 8.549, 22.91], [6.094, 6.823, 16.039], [1.187, 2.763, 13.545], [7.707, 5.057, 22.902], [1.22, 8.626, 19.157], [5.041, 10.303, 21.802], [-0.016, 3.346, 19.67], [6.216, 5.042, 17.665], [7.948, 2.912, 19.304], [1.203, 1.562, 21.325], [3.927, 8.551, 21.519], [6.504, 0.22, 17.32], [6.416, 6.809, 23.281], [9.462, 6.415, 15.019], [-0.203, 6.808, 21.81], [5.046, 6.804, 21.807], [2.462, 5.051, 22.915], [9.586, 1.565, 19.12], [6.367, 2.522, 17.018], [8.908, 5.633, 18.189], [6.836, 3.516, 13.126], [0.023, 1.53, 12.44], [4.383, 1.585, 18.226], [3.221, 0.953, 15.25], [4.042, 4.366, 10.537], [8.942, 6.856, 19.033], [7.564, 1.326, 15.413], [6.807, 1.298, 16.583], [2.559, 3.798, 18.595], [4.458, 1.323, 14.998], [9.622, 2.801, 14.692], [9.994, 0.155, 15.17], [2.371, 6.736, 19.379], [4.485, 8.631, 16.191], [5.742, 2.983, 14.869], [6.463, 5.556, 16.384], [8.663, 4.698, 14.018], [1.874, 8.769, 13.914], [3.692, 6.468, 18.931], [7.021, 4.758, 15.441], [5.466, 7.862, 16.685]]}, "run_times": ["melt and quench of 2 cells with the learned potential PET-MAD, 64 runs (164 atoms): 1,990 to 3,538 s each on 4 vCPUs (AMD EPYC, Intel Xeon).", "r²SCAN relaxation, 128 runs (164 atoms): 103 to 1,039 s each on 16 vCPUs (AMD EPYC, Intel Xeon).", "HSE06 single point, 4 runs (164 atoms): 439 to 869 s each on 16 vCPUs (AMD EPYC, Intel Xeon)."]}